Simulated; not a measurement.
{"formula": "Sr2Ir3O9", "space_group": "I23", "property": "relaxed structure and formation energy", "method": {"name": "r²SCAN", "program": "Our DFT code, and our DFT code for spin–orbit coupling, in r²SCAN's locally collinear form", "known_error": "On oxides and halides in our tests, it missed measured formation enthalpies by 0.07 eV per atom and volumes by 1% on average. Its competing phases and elements may have used one too. Put on one zero, their energies agreed within 0.13 meV per atom in nine of ten, but about one magnetic run in fifty ended in another state."}, "notes": ["A learned potential took the relaxation's first steps, and DFT finished it. No distortion of lower symmetry was looked for, except any that an order of spins or orbitals brings, so the crystal may be unstable against one.", "The values with spin–orbit coupling rest on a further run, with no atom moved and the spins started along c. All the others leave it out. In our tests on six compounds, our DFT code and VASP differed by 0.01 eV per atom on average in the coupling's effect on the formation energy.", "The hull is built from a list of measured and predicted phases of these elements, in the same method. Most of those were relaxed by a learned potential and then loosely by DFT, which in a few left the potential's cell as it was.", "In our tests the cohesive energies of 22 transition metals missed by 0.4 eV per atom on average, and a compound carries its elements' errors in proportion.", "The states at the Fermi level are averaged over about 0.1 eV.", "A label such as O1 counts that element's sites, in the structure's order.", "The formation energy is relative to fcc Sr (ferromagnetic in r²SCAN, unlike the real metal; the moments lower it by about 8 meV per atom), fcc Ir and O₂ molecules.", "Our list of phases has no other structure of this formula, so none was compared.", "Without a U, r²SCAN can turn an insulating oxide or halide with moments into a metal.", "r²SCAN can give a metal moments that are too large, or that the real one lacks, and can choose the wrong order."], "structure": {"cell": {"a": 9.167}, "sites": [["Sr", "8c", 0.1963, 0.1963, 0.1963], ["Ir", "12e", 0.3634, 0.5, 0], ["O", "12d", 0.3316, 0, 0], ["O", "24f", 0.0179, 0.3472, 0.7148]], "relaxed_in": "r²SCAN", "before_relaxation": {"source": "a guess, made by putting other elements into another crystal's structure, and relaxing or resizing it with learned potentials", "space_group": "I23", "cell": {"a": 9.116}, "sites": [["Sr", "8c", 0.188, 0.188, 0.188], ["Ir", "12e", 0.3587, 0.5, 0], ["O", "12d", 0.331, 0, 0], ["O", "24f", 0.0191, 0.3444, 0.7148]]}}, "values": {"formation_energy_eV_per_atom": -1.586, "energy_above_hull_meV_per_atom": 12, "cohesive_energy_eV_per_atom": 5.19, "band_gap_eV": 0.0, "states_at_fermi_level_per_eV_per_atom": 0.13, "unenhanced_sommerfeld_coefficient_mJ_per_K2_per_mol_of_atoms": 0.3, "density_g_per_cm3": 7.72, "volume_Å3_per_atom": 13.76, "magnetic_order": "ferromagnetic", "kind_of_order_is_decided_in_this_method": true, "net_moment_μB_per_formula_unit": 2.0, "formation_energy_with_spin_orbit_eV_per_atom": -1.607, "band_gap_with_spin_orbit_eV": 0.0, "states_at_fermi_level_with_spin_orbit_per_eV_per_atom": 0.34, "dimensions_of_bonding": 3, "is_polar": false, "nearest_neighbours_Å": {"Ir–O": 1.96, "Sr–O": 2.54}, "neighbours": {"Sr": "9 O (3 at 2.54, 3 at 2.66 and 3 at 2.83 Å)", "Ir": "6 O (2 at 1.96, 2 at 1.98 and 2 at 1.99 Å) and 1 Ir at 2.50 Å [IrO₆ octahedron, angles 83 to 102°]", "O1": "2 Ir at 1.99 Å (78° apart) and 2 Sr at 2.83 Å", "O2": "2 Ir at 1.96 and 1.98 Å (129° apart) and 2 Sr at 2.54 and 2.66 Å"}, "shortest_distances_of_other_pairs_Å": {"Sr–Ir": 3.36}, "lowest_mixture_of_other_formulas": [{"formula": "Sr2Ir2O7", "space_group": "Imma", "share_of_atoms": 0.786, "formation_energy_eV_per_atom": -1.775, "structure_is_by_analogy": true}, {"formula": "IrO2", "space_group": "P4_2/mnm", "share_of_atoms": 0.214, "formation_energy_eV_per_atom": -0.949, "structure_is_from": "the Materials Project"}], "energy_above_that_mixture_meV_per_atom": 12}, "notes_on_the_results": {"notes": ["Spin–orbit coupling takes its largest spin moment from 0.29 to 0.20 μB.", "The run with the coupling was started afresh, and also from larger moments. The starts ended within 0.1 meV per atom of each other, and the first is given. With the coupling, single spins ended up to 37° from their starting order and axis, so its changes include that.", "With spin–orbit coupling, Ir's spin density can point many ways within each atom, and r²SCAN has no unique form for that. The run with it takes the locally collinear form, which follows the spin's direction at each point. The gap and Ir's spin can depend strongly on that choice, and on the code. The projected form, which is our DFT code's default and takes only the spin along one axis, tends to give narrower gaps, and the multicollinear form wider ones. None is known to be the most accurate. We haven't tested this form's energies or densities of states against another code."]}, "run_times": {"relaxation_and_ground_state": ["The learned potential PET-MAD, first guess at the structure, which DFT may not use (28 atoms): 11 s on 4 vCPUs (Intel Xeon).", "Our DFT code, r²SCAN single point, 2 runs (28 atoms): 23 s (5×5×5 k-mesh, light settings) and 26 s (3×3×3 k-mesh, spin-polarised) on 4 vCPUs (AMD EPYC).", "Our DFT code, r²SCAN single point, 8 runs (spin-polarised): from 12 s (28 atoms, 5×5×5 k-mesh, light settings) to 2.4 min (56 atoms, 54 k-points, light settings) on 16 vCPUs (AMD EPYC), summing to 5.2 min.", "Our DFT code, r²SCAN relaxation, 4 runs (spin-polarised): from 23 s (28 atoms, 5×5×5 k-mesh, 6 steps) to 2.4 min (56 atoms, 54 k-points, 5 steps) on 16 vCPUs (AMD EPYC), summing to 6.6 min.", "Our DFT code, r²SCAN single point with band energies, 2 runs (28 atoms, 256 k-points, spin-polarised): 55 s (bands at 43 k-points) and 62 s (bands at 37 k-points) on 16 vCPUs (AMD EPYC).", "Our DFT code, r²SCAN single point (28 atoms, 4×4×4 k-mesh, with the density of states on a finer mesh, spin-polarised): 71 s on 16 vCPUs (Intel Xeon).", "Our DFT code, r²SCAN+SOC single point, 2 runs (28 atoms, 4×4×4 k-mesh, with the density of states on a finer mesh): 7.4 to 11 min each on 16 vCPUs (Intel Xeon).", "Together these used 8.9 vCPU-hours."]}}